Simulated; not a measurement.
{"formula": "Ca2HfWO6", "space_group": "P2_1/c", "property": "magnetic ground state among collinear orders", "method": {"name": "r²SCAN+U (U = 3 eV on W)", "program": "dft", "known_error": "On oxides and halides with a U in our tests, it told rightly whether a magnet has a net moment or is an antiferromagnet in 158 of 184, missed measured ordered moments by 0.3 μB on average, and gave an order to 10 of 11 that really have none. Its competing phases and elements may have used one too. Put on one zero, their energies agreed within 0.13 meV per atom in nine of ten, but about one magnetic run in fifty ended in another state."}, "notes": ["The moments are spins alone, and a site's is that within a sphere whose radius is about 0.4 of its atom's shortest bond. That holds only a third to three quarters of a 4d or 5d ion's spin.", "A label such as O2 counts that element's sites, in the structure's order.", "The values with spin–orbit coupling rest on a further run, with no atom moved and the spins started along c. All the others leave it out.", "The gap in r²SCAN+U may be too narrow, but a U on Mo or W can also open a gap in a crystal that is really a metal.", "The magnetic orders were compared without spin–orbit coupling, which is strong on W, and can change which is lowest."], "caution": "Some of these results are doubtful; see the notes after them.", "values": {"magnetic_order": "antiferromagnetic", "kind_of_order_is_decided_in_this_method": true, "net_moment_μB_per_formula_unit": 0.0, "site_moments_μB": {"W": [0.92, -0.92], "O2": [0.04, -0.04]}, "with_spin_orbit": {"sizes_of_spin_moments_μB": {"W": 0.9}}, "without_it_on_the_same_k_points": {"sizes_of_spin_moments_μB": {"W": 0.92}}, "list_of_orders": [{"order": "the ground state's order (spins opposed in none of the W–W pairs at 5.54 Å, half at 5.59 Å and all at 5.70 Å)", "energy_meV_per_magnetic_atom": -6.1}, {"order": "spins opposed in all of the W–W pairs at 5.54 Å, half at 5.59 Å and all at 5.70 Å", "energy_meV_per_magnetic_atom": -5.2}, {"order": "spins opposed in all of the W–W pairs at 5.54 Å, half at 5.59 Å and none at 5.70 Å", "energy_meV_per_magnetic_atom": -3.8}, {"order": "spins opposed in none of the W–W pairs at 5.54 Å, half at 5.59 Å and none at 5.70 Å", "energy_meV_per_magnetic_atom": -0.3}, {"order": "parallel spins", "energy_meV_per_magnetic_atom": 0}]}, "structure": {"cell": {"a": 5.537, "b": 5.702, "c": 9.626, "beta": 125.27}, "sites": [["Ca", "4e", 0.2655, 0.052, 0.7494], ["Hf", "2a", 0, 0, 0], ["W", "2d", 0.5, 0, 0.5], ["O", "4e", 0.1525, 0.034, 0.2538], ["O", "4e", 0.2538, 0.7062, 0.056], ["O", "4e", 0.3555, 0.2084, 0.0524]], "relaxed_in": "r²SCAN+U (U = 3 eV on W)", "starting_structure": "a guess, made by putting other elements into a known structure and scaling its cell"}, "ground_state": {"method": "r²SCAN+U", "program": "dft", "energy_above_hull_meV_per_atom": 60}, "notes_on_the_results": {"notes": ["By their coarse meshes of k-points, the list's energies can be several meV off.", "The lowest calculated mixture of competing phases rests on the fitted energy of W, with which that metal's compounds are usually off by 0.1 eV for each of its atoms, and seldom by over 0.3. Alloys and other metal-rich compounds of W are left out in r²SCAN+U, and one of them might lower the mixture.", "Spins are parallel out to 5.54 Å, and opposed in half of the W–W pairs at 5.59 Å and in all at 5.70 Å. The spins form (010) layers 2.9 Å apart, two up and two down.", "This is the lowest state found from nine collinear starts. The list's distances and energies, per W, are from rougher runs with fewer k-points, on the structure relaxed from parallel spins. With the full k-points, and relaxed only where that promised a gain, this state lies 6.0 meV per W below parallel spins. Relaxing this order promised next to no gain, so its structure is the one to which the parallel start relaxed. The list leaves out further states, from +1.0 up.", "The electrons with a U may settle in several states, and this is the lowest that a search found in this cell."]}}